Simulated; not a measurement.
{"about": "The threshold displacement energy is the least kinetic energy that one atom of a crystal has to be given for a defect to be left behind. It decides which ions and electrons damage the crystal in plasma etching, ion implantation and electron microscopy, and it depends strongly on the direction of the kick.", "case": "P, bonded to 4 Ga, in GaP (zinc blende structure), kicked in one direction (about 3° off [−1 −1 −1], 3° from pointing at a bonded neighbour)", "series": ["Displacing P, bonded to 4 Ga, in GaP (zinc blende structure), as the kick's direction (indexed in cubic axes) changes", "Displacing an atom X, bonded to 4 A, in crystals AX of the zinc blende structure, with the kick's direction fixed (about 3° off [−1 −1 −1], 3° from pointing at a bonded neighbour), as the crystal changes"], "method": "Born–Oppenheimer molecular dynamics in r²SCAN, in VASP (plane waves to 300 eV, the PAW files Ga, P, one mean-value k-point, no spin, and Gaussian smearing of 0.1 eV), in a cell of 144 atoms at the lattice constants of r²SCAN. One atom of the relaxed crystal is given the kick, and our own velocity Verlet integrator moves the atoms on VASP's forces. Friction on the half of the atoms that lie farthest from the kick stands in for the rest of the crystal. A trajectory ends once every atom is back on a site of its own element, though not necessarily its first one, or once the damage has stopped changing. What is left is then relaxed, and counts as damage if an atom is still out of place and the cell lies over 0.5 eV above the perfect one. The kick is raised in strides of 20%, or more while no atom gets far, and the first stride that leaves damage is halved. Where an atom first went over 1.8 bonds and came back, at under two thirds of the threshold, the kicks 9.5% on either side are tried too.", "limits": "The nuclei are classical and start at rest, with no thermal or zero-point motion, which would blur the threshold. The electrons stay in their lowest state without spin, so excited states and doping play no part. The cell as a whole is neutral, though a vacancy and an interstitial in it can take opposite charges. Damage counts as lasting if it's still there at the end, however small the barrier to its healing, so much of it may not survive at room temperature. A stronger kick doesn't always leave more damage, and a narrow window of damage can be missed between the kicks that were tried, or below them.", "tests_of_the_method": "The cell's size, the friction and the rules for ending a trajectory were tested without DFT, on 180 thresholds in eight classical models of Si, diamond, SiC, GaN, CdTe, quartz and MgO, against longer runs in cells of about 4,000 atoms with no friction, and with the damage relaxed in both. Of the thresholds for any damage, 60% were the same and 86% within 20%, but 8% differed by over a factor of 1.5, and those for a vacancy and an interstitial did about as well. In the same models a search in steps of 9.5% found a lower window of damage in a tenth of the cases, a median 30% lower. The PAW files' errors at short range are from two free atoms' energy in r²SCAN, in VASP at 400 eV, less that with all electrons, in PySCF. Of 24 relaxed vacancy–interstitial pairs that were drawn at random (in Al2O3, AlN, GaAs, Ge, MgO, Si3N4, SiC, SiGe, SiO2), and run for 0.5 ps at about 250 K, 24 lasted. ", "lab_check": "In tetrahedral semiconductors this method passed its check against measurements. It sets r²SCAN's least threshold for a vacancy and an interstitial, over 10 to 16 directions, against one study's least threshold for each atom, as measured by irradiation with electrons: Si in Si, 10.4 against 12.9 eV (−19%, Loferski and Rappaport, Phys. Rev. 111, 432 (1958)); Ge in Ge, 9.52 against 14.5 eV (−34%, Loferski and Rappaport, Phys. Rev. 111, 432 (1958)); C in diamond, 31.1 against 35 eV (−11%, Phys. Rev. B 14, 3690 (1976)); C in SiC (3C), 18 against 21 eV (−14%, Limoge, C. R. Physique 9, 370 (2008)); As in GaAs, 10.4 against 10 eV (+4%, Barry et al., IEEE Trans. Nucl. Sci. 37, 1726 (1990)); P in InP, 10.4 against 8 eV (+30%, Massarani and Bourgoin, Phys. Rev. B 34, 2470 (1986)); Ga in GaN, 23.7 against 19 eV (+25%, IEEE Trans. Nucl. Sci. (2002)). The median error is 19%, against a pass mark of 25%. Of the 13 pairs whose measured values differ by a factor of 1.5 or more, 11 are in the right order, against a mark of 80%, and the error in their log ratios is 32% of those ratios' size, against a mark of 50%. Our rule for an empty site was changed after InP's first results had been seen. That is 7 of the 14 atoms that were planned, and the rest were left out for their cost and their little use in chips. Indium in InP wasn't among them, as its two measurements disagree (3 to 4 eV, and 6.7), but our 10.4 eV is at least 55% over both, and with 6.7 the pairs' order would just miss its mark. Our damage may be among any element and has to last only a picosecond or less, whereas a measurement is put down to one element, and sees only defects that last far longer.", "crystal_in_r²SCAN": {"name": "GaP (zinc blende structure)", "axes_in_which_directions_are_indexed_Å": {"a": [5.467, 0.0, 0.0], "b": [0.0, 5.467, 0.0], "c": [0.0, 0.0, 5.467]}, "volume_per_atom_Å³": 20.42, "masses_Da": {"Ga": 69.72, "P": 30.97}, "shortest_distance_between_the_supercell's_images_Å": 15.9, "the_struck_atom's_bonds_Å": {"Ga": [2.37, 2.37, 2.37, 2.37]}, "the_struck_atom's_Bader_charge": -0.8, "mean_Bader_charges": {"Ga": 0.8, "P": -0.8}}, "direction": {"name": "about 3° off [−1 −1 −1], 3° from pointing at a bonded neighbour", "unit_vector": [-0.535, -0.607, -0.587], "atoms_near_its_line": [{"element": "Ga", "ahead_Å": 2.36, "aside_Å": 0.12}, {"element": "P", "ahead_Å": 3.07, "aside_Å": 2.35}, {"element": "P", "ahead_Å": 3.12, "aside_Å": 2.28}, {"element": "P", "ahead_Å": 3.26, "aside_Å": 2.07}]}, "threshold_displacement_energy_in_r²SCAN": {"for_any_lasting_damage": {"eV": 13.7, "between_eV": [13.1, 14.3]}, "for_a_vacancy_and_an_interstitial": {"eV": 13.7, "between_eV": [13.1, 14.3]}, "about": "Each is the middle of the two kicks that it lies between. The second needs an empty site: one that is left over when as many sites as possible are each given an atom of their own, within 0.8 of their shortest bond, or 0.65 for an atom of another element that has a nearer site. The second is usually sought up to three times the first, or 153 eV. The first also counts switched bonds and swapped atoms, if they cost over 0.5 eV. Either counts damage among any of the crystal's elements, and not only the struck one."}, "kicks_tried_in_r²SCAN": [{"kick_eV": 6.91, "outcome": "no damage: the crystal healed", "farthest_move_of_the_struck_atom_Å": 1.35, "most_kinetic_energy_of_another_atom_eV": 3.6, "fs": 263, "steps": 66, "drift_in_energy_as_percent_of_the_kick": 0.6}, {"kick_eV": 8.29, "outcome": "no damage: the crystal healed", "farthest_move_of_the_struck_atom_Å": 1.53, "most_kinetic_energy_of_another_atom_eV": 4.5, "fs": 274, "steps": 70, "drift_in_energy_as_percent_of_the_kick": 1.1}, {"kick_eV": 9.95, "outcome": "no damage: the crystal healed", "farthest_move_of_the_struck_atom_Å": 1.67, "most_kinetic_energy_of_another_atom_eV": 5.6, "fs": 387, "steps": 104, "drift_in_energy_as_percent_of_the_kick": 2.1}, {"kick_eV": 11.9, "outcome": "no damage: the crystal healed", "farthest_move_of_the_struck_atom_Å": 1.79, "most_kinetic_energy_of_another_atom_eV": 6.9, "fs": 471, "steps": 130, "drift_in_energy_as_percent_of_the_kick": 1.4}, {"kick_eV": 13.1, "outcome": "no damage: the crystal healed", "farthest_move_of_the_struck_atom_Å": 1.86, "most_kinetic_energy_of_another_atom_eV": 7.8, "fs": 521, "steps": 140, "drift_in_energy_as_percent_of_the_kick": -0.5}, {"kick_eV": 14.3, "outcome": "damage (empty sites: 1 Ga; atoms between sites or sharing one: 1 Ga)", "farthest_move_of_the_struck_atom_Å": 1.93, "most_kinetic_energy_of_another_atom_eV": 8.7, "stored_energy_eV": 6.43, "fs": 949, "steps": 214, "drift_in_energy_as_percent_of_the_kick": -0.1}], "course_of_the_weakest_damaging_kick_in_r²SCAN": {"kick_eV": 14.3, "columns": ["fs", "the struck atom's distance from its site, Å", "its kinetic energy, eV", "the cell's potential energy, eV"], "rows": [[3.6, 0.34, 13.26, 1.02], [6.12, 0.56, 10.65, 3.55], [9.06, 0.77, 5.35, 8.37], [12.87, 0.9, 0.2, 10.61], [16.93, 0.84, 1.57, 5.09], [26.25, 0.44, 4.33, 1.44], [39.36, 0.32, 3.72, 3.6], [59.81, 1.12, 2.51, 6.97], [89.65, 1.91, 0.1, 11.26], [131.03, 1.01, 2.41, 9.37], [193.48, 1.09, 0.07, 11.62], [293.54, 0.82, 0.06, 9.96], [433.7, 1.35, 0.0, 9.78], [651.13, 0.79, 0.02, 9.29]], "highest_potential_energy": {"eV": 11.87, "as_percent_of_the_kick": 83, "fs": 183.0, "the_struck_atom's_distance_from_its_site_Å": 0.96}, "most_kinetic_energy_of_another_atom": {"element": "Ga", "eV": 8.67, "fs": 21.7}, "closest_approaches_Å": {"Ga–Ga": 2.47, "Ga–P": 1.57, "P–P": 2.62}, "error_of_the_PAW_files_for_two_free_atoms_that_close_as_percent_of_the_kick": {"Ga–P": 4.0}}, "what_it_leaves_in_r²SCAN": {"kick_eV": 14.3, "the_struck_atom_ends": "on its own site, 0.2 Å from its start", "empty_sites": [{"element": "Ga", "from_the_struck_atom's_site_Å": 2.37}], "atoms_out_of_place": 1, "those_atoms": [{"atom": "another Ga (number 58)", "moved_Å": 4.6, "nearest_site": "P", "from_that_site_Å": 2.32, "from_the_nearest_empty_site_or_its_periodic_image_Å": 4.6, "neighbours_Å": [["P", 2.36], ["P", 2.36], ["P", 2.37], ["P", 2.44], ["Ga", 2.92], ["Ga", 2.93], ["Ga", 2.93], ["Ga", 2.93]]}], "atoms_that_took_a_like_atom's_site": 0, "stored_energy_eV": 6.43, "stored_as_percent_of_the_kick": 45}, "energies_by_method": {"about": "Single points in VASP, without spin, on the r²SCAN structures from the kick of 14.3 eV, each less the perfect cell's energy in the same method. They show how far the methods agree on the energies behind the threshold, and aren't thresholds themselves.", "potential_energy_of_its_highest_frame": {"r²SCAN": {"eV": 11.87}, "PBEsol": {"eV": 10.41, "percent_over_r²SCAN": -12.3}, "RPBE": {"eV": 10.6, "percent_over_r²SCAN": -10.7}, "HSE06": {"eV": 12.06, "percent_over_r²SCAN": 1.7}, "with_other_settings": {"r²SCAN on four k-points": {"eV": 11.9, "percent_over_r²SCAN": 0.3}, "r²SCAN at 500 eV, with the PAW files Ga_d_GW, P_h": {"eV": 11.89, "percent_over_r²SCAN": 0.2}}, "the_methods_agree_on_its_sign": true}, "energy_stored_in_the_relaxed_damage": {"r²SCAN": {"eV": 6.43}, "PBEsol": {"eV": 5.56, "percent_over_r²SCAN": -13.4}, "RPBE": {"eV": 5.65, "percent_over_r²SCAN": -12.1}, "HSE06": {"eV": 6.54, "percent_over_r²SCAN": 1.8}, "with_other_settings": {"r²SCAN on four k-points": {"eV": 6.45, "percent_over_r²SCAN": 0.3}, "r²SCAN at 500 eV, with the PAW files Ga_d_GW, P_h": {"eV": 6.52, "percent_over_r²SCAN": 1.4}}, "the_methods_agree_on_its_sign": true}, "spin": "In r²SCAN, a start from parallel moments on the atoms around the damage finds no lower state with spin."}, "projectiles_from_r²SCAN's_threshold_for_any_damage": {"about": "The least energy with which each could hand a free atom of this element 13.7 eV, in one head-on collision. These aren't a real ion's thresholds: it loses energy on its way in and pushes on several atoms at once, but in a compound can hand on more by way of another element's atom.", "ions_eV": {"H": 112.0, "He": 33.8, "B": 17.9, "F": 14.5, "Ar": 13.9, "As": 16.6, "Xe": 22.2}, "electron_keV": 166.0}, "doubts": ["Some of these results are doubtful; see the notes after them."], "structures": {"about": "Lengths are in Å, positions are Cartesian, and atoms are counted from 0.", "primitive_cell": {"symbols": ["Ga", "P"], "cell": [[0.0, 2.7334, 2.7334], [2.7334, 0.0, 2.7334], [2.7334, 2.7334, 0.0]], "positions": [[5.4668, 5.4668, 5.4668], [1.3667, 1.3667, 1.3667]]}, "struck_atom_of_the_primitive_cell": 1, "supercell_in_primitive_vectors": [[-5, 2, 2], [-2, 5, -1], [2, 1, -5]], "struck_atom_of_the_supercell": {"number": 1, "starts_at": [15.034, -9.567, -1.367]}, "supercell_after_the_kick_of_14.3_eV": {"symbols": ["Ga", "P", "Ga", "P", "Ga", "P", "Ga", "P", "Ga", "P", "Ga", "P", "Ga", "P", "Ga", "P", "Ga", "P", "Ga", "P", "Ga", "P", "Ga", "P", "Ga", "P", "Ga", "P", "Ga", "P", "Ga", "P", "Ga", "P", "Ga", "P", "Ga", "P", "Ga", "P", "Ga", "P", "Ga", "P", "Ga", "P", "Ga", "P", "Ga", "P", "Ga", "P", "Ga", "P", "Ga", "P", "Ga", "P", "Ga", "P", "Ga", "P", "Ga", "P", "Ga", "P", "Ga", "P", "Ga", "P", "Ga", "P", "Ga", "P", "Ga", "P", "Ga", "P", "Ga", "P", "Ga", "P", "Ga", "P", "Ga", "P", "Ga", "P", "Ga", "P", "Ga", "P", "Ga", "P", "Ga", "P", "Ga", "P", "Ga", "P", "Ga", "P", "Ga", "P", "Ga", "P", "Ga", "P", "Ga", "P", "Ga", "P", "Ga", "P", "Ga", "P", "Ga", "P", "Ga", "P", "Ga", "P", "Ga", "P", "Ga", "P", "Ga", "P", "Ga", "P", "Ga", "P", "Ga", "P", "Ga", "P", "Ga", "P", "Ga", "P", "Ga", "P", "Ga", "P"], "cell": [[10.9336, -8.2002, -8.2002], [10.9336, -8.2002, 8.2002], [-10.9336, -8.2002, 8.2002]], "positions": [[19.01, -5.43, 2.77], [14.92, -9.68, -1.48], [19.12, -8.21, 5.49], [15.03, -12.28, 1.34], [19.14, -10.94, 8.21], [15.04, -15.03, 4.09], [21.87, -8.2, 8.24], [17.76, -12.3, 4.1], [19.14, -13.67, 10.93], [15.04, -17.77, 6.83], [13.67, -2.74, 0.01], [9.58, -6.83, -4.09], [13.67, -5.47, 2.73], [9.62, -9.55, -1.35], [16.38, -2.72, 2.74], [12.31, -6.86, -1.37], [13.67, -8.19, 5.46], [9.58, -12.29, 1.37], [16.38, -5.46, 5.48], [12.31, -9.57, 1.34], [13.78, -10.82, 8.14], [9.56, -15.03, 4.1], [16.39, -8.2, 8.22], [12.31, -12.3, 4.09], [19.13, -5.47, 8.24], [15.03, -9.57, 4.1], [13.94, -13.61, 10.99], [9.58, -17.77, 6.83], [16.36, -11.01, 11.01], [12.32, -15.05, 6.81], [19.11, -8.22, 10.95], [15.05, -12.31, 6.83], [13.78, -16.46, 13.78], [9.56, -20.5, 9.57], [10.93, -2.74, 2.74], [6.85, -6.83, -1.37], [8.2, -8.19, 5.46], [4.11, -12.31, 1.37], [10.93, -5.46, 5.46], [6.85, -9.57, 1.37], [13.66, -2.73, 5.47], [9.58, -6.83, 1.37], [8.19, -10.91, 8.19], [4.1, -15.06, 4.12], [10.94, -8.16, 8.2], [6.83, -12.3, 4.1], [13.66, -5.47, 8.21], [9.57, -9.56, 4.09], [16.4, -2.73, 8.22], [12.3, -6.83, 4.1], [10.99, -10.66, 10.99], [6.83, -15.02, 6.83], [13.59, -8.25, 11.02], [9.55, -12.27, 6.81], [16.38, -5.49, 10.96], [12.29, -9.55, 6.83], [10.98, -13.61, 13.94], [6.83, -17.77, 9.58], [11.02, -13.59, 11.01], [9.6, -14.99, 9.61], [5.42, -5.39, 5.39], [1.39, -9.59, 1.35], [8.17, -2.73, 5.46], [4.13, -6.86, 1.34], [10.93, 0.0, 5.45], [6.84, -4.09, 1.38], [5.46, -8.18, 8.2], [1.37, -12.31, 4.1], [8.18, -5.45, 8.18], [4.11, -9.57, 4.09], [10.93, -2.75, 8.2], [6.84, -6.82, 4.11], [8.2, -8.16, 10.93], [4.09, -12.3, 6.83], [10.93, -5.47, 10.93], [6.83, -9.55, 6.83], [13.68, -2.75, 10.95], [9.56, -6.82, 6.83], [8.15, -10.82, 13.78], [4.08, -15.04, 9.56], [11.01, -8.24, 13.59], [6.81, -12.27, 9.55], [13.67, -5.5, 13.67], [9.54, -9.53, 9.54], [11.01, -11.01, 16.36], [6.8, -15.05, 12.33], [5.4, -0.07, 5.54], [1.4, -4.06, 1.36], [8.19, 2.73, 5.45], [4.12, -1.35, 1.43], [2.66, -5.38, 8.15], [-1.39, -9.59, 4.13], [5.4, -2.66, 8.13], [1.4, -6.84, 4.14], [8.13, -0.06, 8.14], [3.98, -3.94, 4.26], [2.73, -8.19, 10.93], [-1.36, -12.31, 6.84], [5.45, -5.44, 10.91], [1.36, -9.57, 6.85], [8.19, -2.75, 10.93], [4.12, -6.77, 6.85], [10.96, -0.12, 10.98], [6.81, -4.09, 6.83], [5.47, -8.18, 13.67], [1.36, -12.3, 9.57], [8.21, -5.47, 13.66], [4.1, -9.55, 9.57], [10.95, -2.76, 13.68], [6.83, -6.81, 9.56], [8.23, -8.2, 16.4], [4.09, -12.3, 12.3], [10.95, -5.49, 16.39], [6.84, -9.55, 12.29], [8.21, -10.94, 19.14], [4.1, -15.03, 15.05], [5.47, 5.46, 5.48], [1.38, 1.37, 1.38], [2.8, -0.07, 8.13], [-1.37, -4.07, 4.13], [5.44, 2.72, 8.2], [1.52, -1.49, 4.26], [0.0, -5.47, 10.93], [-4.11, -9.57, 6.85], [2.73, -2.73, 10.9], [-1.4, -6.86, 6.87], [5.44, 0.0, 10.92], [1.52, -3.94, 6.71], [2.74, -5.46, 13.65], [-1.37, -9.57, 9.58], [5.47, -2.73, 13.66], [1.38, -6.82, 9.57], [2.75, -8.2, 16.4], [-1.37, -12.29, 12.31], [5.51, -5.46, 16.4], [1.37, -9.57, 12.3], [5.51, -8.2, 19.14], [1.37, -12.3, 15.03], [0.02, -0.01, 10.91], [-4.1, -4.11, 6.85], [0.01, -2.72, 13.64], [-4.11, -6.84, 9.59], [0.03, -5.42, 16.28], [-4.12, -9.57, 12.31]]}}, "notes_on_the_results": {"doubts": ["At 13.1 eV a Ga–P distance fell to 1.59 Å, where these PAW files put two free atoms' energy 0.5 eV (4% of the kick) over that with all electrons.", "At 14.3 eV a Ga–P distance fell to 1.57 Å, where these PAW files put two free atoms' energy 0.6 eV (4% of the kick) over that with all electrons."]}, "run_times": ["r²SCAN relaxation of the crystal's own cell in VASP (2 atoms): 31 s on 16 vCPUs (AMD EPYC).", "r²SCAN relaxation in VASP (144 atoms): 185 s on 32 vCPUs (AMD EPYC).", "a leg of a r²SCAN trajectory in VASP, 8 runs (144 atoms): 703 to 3,654 s each on 32 vCPUs (AMD EPYC, Intel Xeon).", "r²SCAN relaxation after a trajectory, in VASP (144 atoms): 275 s on 32 vCPUs (Intel Xeon).", "single points in VASP (r²SCAN, PBEsol, RPBE), 3 runs (144 atoms): 105 to 143 s each on 32 vCPUs (AMD EPYC, Intel Xeon).", "single point in VASP (r²SCAN), 7 runs (144 atoms): 147 to 469 s each on 32 vCPUs (AMD EPYC).", "single points in VASP (r²SCAN, HSE06), 3 runs (144 atoms): 1,074 to 1,232 s each on 32 vCPUs (AMD EPYC, Intel Xeon).", "r²SCAN single point in VASP, with Bader's charges by critic2 (144 atoms): 121 s on 32 vCPUs (AMD EPYC)."]}